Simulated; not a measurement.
{"subject": "The resistance of narrow polycrystalline lines, built up from calculated scattering by phonons, walls and grain boundaries", "material": "CuAl2", "structure_type": "θ phase", "space_group": "I4/mcm (140)", "assumed_line": "The line is assumed, and isn't taken from a real process. It fills a rectangular trench twice as deep as it's wide, at 295 K. Any liner covers both sides and the floor, and carries no current. The conductor is pure and fully ordered. Its grains are randomly oriented, each fills the whole section, and they meet on flat boundaries at right angles to the line. Unless stated, a grain is as long as the conductor is wide, and all four walls scatter every electron diffusely. What liner a conductor really needs isn't calculated.", "method": {"phonons": "Plane-wave PAW DFT, in r²SCAN, PBEsol and LAK (the meta-GGA of Lebeda, Aschebrock and Kümmel), of which the first is the main method. Each functional that has a value relaxed the perfect crystal at 0 K, without spin–orbit coupling, and the linearised Boltzmann equation was solved with its harmonic phonons and their couplings. That leaves out thermal expansion, anharmonicity, point defects, and scattering by other electrons or by spins. The program warns that its PAW datasets aren't fitted to LAK, but in five crystals ones made in the run, with relaxed cores, changed that bulk resistivity by under 0.3%.", "walls": "The section was then solved on the bulk's Fermi surface in the relaxation-time approximation, with each state's transport time from the nearest patch of that solution. Resistivities are averaged over 192 orientations, as for long grains in series. Surface states, confinement and changes of width along the line are left out, so a conductor under 5 nm wide gets no value.", "boundaries": "A boundary's specific resistance is from its Landauer transmission at 300 K in the same functional, less the perfect crystals' ballistic resistance, on a structure that r²SCAN relaxed at its own lattice from learned potentials' proposals. The mean is over clean, asymmetric, high-angle boundaries, drawn at random from those that fit a small cell. So it has no twin, low-angle boundary or impurity, unlike a real line's. The search may have missed a boundary's lowest form. All methods share a conductor's boundaries, so their agreement leaves out that sample's error.", "sum": "That mean, divided by the grains' length, is added to the single crystals' resistivity, by Matthiessen's rule. The resistance is that sum divided by the conductor's area inside any liner. Nothing is fitted to a measurement. In a test of that rule, free electrons with four metals' paths were traced through planes of the same transmission in a 12 nm trench. The lines came out about 3 to 13% over the sum if the planes passed all angles alike, most of all copper's, and 8 to 13% under it if they were smooth thin barriers, which reflect more at grazing angles.", "runs": "The table of runs leaves out the boundaries', the faces' and any other conductor's."}, "lab_checks": {"whole_lines": "No whole line was compared with a measurement. Its parts' methods were, on some conductors, and their errors carry over, not necessarily alike in each conductor.", "bulk": "This method missed its lab check. At room temperature the main method differed from the measured phonon-limited resistivities of 10 compounds by a factor of 1.6 on average (7 too low). Studies of one compound can differ by 70%. It differed from 16 less certain values, most of which include defects' resistance, by a factor of 1.9 on average (15 too low).", "diffuse_walls": "This model passed its lab check on elemental metals' films. With diffuse faces the main method differed from 16 measured rises in resistivity of thin single-crystal films, of 6 elemental metals and nearly all from one laboratory, by 39% on average (12 too low), where our limit for passing is 50%, and gave about half of the one magnet's. It differed from 12 less certain values by a factor of 1.5 on average. An earlier study of this model missed a stricter limit on more films. Lines are unchecked. No compound has a firm check.", "elements'_general_boundaries": "This method missed its lab check. As a share of what measured polycrystals show for each boundary crossed, which is itself uncertain by up to twofold, the median resistance of three to five clean general boundaries was about 110% in Al, 30% in Cu and 30% in Ni. Against less certain measurements it was about 110% in Ag, 50% in Au and 90% in Mo. In Zn the search gave too few boundaries to compare. Earlier studies by this method missed too, as real boundaries in bulk metals resisted more than the calculated ones.", "elements'_coincidence_boundaries": "This method missed its lab check. As a share of what measured polycrystals show for each boundary crossed, which is itself uncertain by up to twofold, the median resistance of clean coincidence boundaries was about 90% in Al, 20% in Cu and 20% in Ni. Against less certain measurements it was about 50% in Au and 80% in Mo. Aluminium's coherent twin resisted 9 times as much as in its one measurement, in each of two programs. Earlier studies by this method missed too, as real boundaries in bulk metals resisted more than the calculated ones.", "compounds'_boundaries": "We found no usable measurement of the resistance of a boundary or fault in such a compound. On elemental metals' clean boundaries this method missed its lab check, as in earlier studies, since real polycrystals resisted up to several times as much."}, "our_tests": "In r²SCAN, this crystal's films and square lines of 5 to 20 nm on the Cartesian axes differ by up to 1.3% between the relaxation-time approximation and a fuller solution.", "doubts": ["Some of these results are doubtful; see the notes after them."], "calculated_inputs": {"r²SCAN": {"bulk_resistivity_averaged_over_directions_uOhm_cm": 5.43, "bulk's_current_weighted_mean_free_path_nm": {"along a": 16.8, "along c": 14.6}, "boundaries_calculated": 18, "their_mean_specific_resistance_fOhm_m2": 0.904, "its_standard_error_percent": 6.0, "their_least_and_most_fOhm_m2": [0.49, 1.41]}, "PBEsol": {"bulk_resistivity_averaged_over_directions_uOhm_cm": 5.01, "bulk's_current_weighted_mean_free_path_nm": {"along a": 17.3, "along c": 15.0}, "boundaries_calculated": 18, "their_mean_specific_resistance_fOhm_m2": 0.839, "its_standard_error_percent": 6.5, "their_least_and_most_fOhm_m2": [0.434, 1.35]}, "LAK": {"bulk_resistivity_averaged_over_directions_uOhm_cm": 5.74, "bulk's_current_weighted_mean_free_path_nm": {"along a": 16.3, "along c": 14.1}, "boundaries_calculated": 18, "their_mean_specific_resistance_fOhm_m2": 0.938, "its_standard_error_percent": 6.0, "their_least_and_most_fOhm_m2": [0.503, 1.47]}}, "trench_widths_nm": [6, 8, 10, 12, 15, 20, 30, 50], "resistivity_with_no_liner_in_r²SCAN_by_width_uOhm_cm": {"phonons": 5.43, "walls": [9.75, 7.32, 5.84, 4.85, 3.85, 2.85, 1.85, 1.07], "boundaries": [15.1, 11.3, 9.04, 7.53, 6.02, 4.52, 3.01, 1.81], "whole": [30.2, 24.0, 20.3, 17.8, 15.3, 12.8, 10.3, 8.31]}, "resistance_by_width_Ohm_per_um": {"with no liner": {"r²SCAN": [4200, 1880, 1020, 618, 340, 160, 57.2, 16.6], "PBEsol": [3930, 1760, 950, 578, 318, 149, 53.2, 15.4], "LAK": [4350, 1950, 1050, 643, 354, 167, 59.8, 17.4]}, "with a 0.5 nm liner": {"r²SCAN": [6020, 2430, 1240, 728, 386, 175, 60.6, 17.2], "PBEsol": [5640, 2280, 1160, 681, 361, 163, 56.4, 15.9], "LAK": [6240, 2530, 1290, 757, 402, 183, 63.3, 18.0]}, "with a 1 nm liner": {"r²SCAN": [null, 3280, 1550, 871, 443, 193, 64.3, 17.7], "PBEsol": [null, 3070, 1450, 814, 413, 180, 59.8, 16.5], "LAK": [null, 3400, 1610, 905, 460, 201, 67.1, 18.6]}, "with a 2 nm liner": {"r²SCAN": [null, null, 2690, 1330, 602, 238, 72.9, 18.9], "PBEsol": [null, null, 2520, 1240, 562, 222, 67.8, 17.6], "LAK": [null, null, 2790, 1380, 626, 248, 76.1, 19.9]}}, "in_a_12_nm_trench_with_a_1_nm_liner": {"resistance_by_the_grains'_length_Ohm_per_um": {"a third of the conductor's width": {"r²SCAN": 1660, "PBEsol": 1540, "LAK": 1720}, "the conductor's width": {"r²SCAN": 871, "PBEsol": 814, "LAK": 905}, "three times the conductor's width": {"r²SCAN": 609, "PBEsol": 571, "LAK": 633}, "endless": {"r²SCAN": 478, "PBEsol": 450, "LAK": 497}}, "range_across_methods_at_the_usual_length_as_percent_of_their_mean": 11.0}, "in_a_12_nm_trench_with_calculated_walls": {"method": "DFT gave the Bloch states' reflections at one face under a thin layer, which a learned potential quenched and DFT relaxed, and from those the share of their drift that a thick film loses there (1 for a diffuse face). One minus that is taken as Fuchs' specularity on all four walls of every grain, whatever their orientations, and a loss over 1 is extrapolated. That is only a rough guide, above all where the conductor is narrower than its mean free path.", "lab_check": "This method missed its lab check. The main method differed from 14 measured rises in resistivity of thin single-crystal films, of 6 elemental metals, by a factor of 1.8 on average (all too low), with a guessed roughness or cover and the other face diffuse. In the one magnet it was over fourfold too low. It differed from 12 measured effects of covering or roughening a face by a factor of 2.0 on average, and on differences between one metal's covers did hardly better than predicting none. Nearly all of those measurements are from one laboratory. No compound has a firm check. Earlier calculations of scattering at faces missed too.", "walls": [{"face": "CuAl2(110), ending in Al that lies 1.35 Å above the next layer, of Al (cut 1), under a thin quenched layer of SiO2", "trench_has": "no liner", "r²SCAN": {"drift_lost": 0.78, "in_each_sample": [0.83, 0.73], "whole_line's_resistance_against_that_with_diffuse_walls_percent": -7}, "PBEsol": {"drift_lost": 0.78, "in_each_sample": [0.83, 0.72], "whole_line's_resistance_against_that_with_diffuse_walls_percent": -7}, "LAK": {"drift_lost": 0.78, "in_each_sample": [0.83, 0.73], "whole_line's_resistance_against_that_with_diffuse_walls_percent": -7}}, {"face": "CuAl2(110), ending in Al that lies 1.35 Å above the next layer, of Al (cut 1), under a thin quenched layer of TiN", "trench_has": "a 1 nm liner", "note": "That face's own record has a doubt.", "r²SCAN": {"drift_lost": 0.92, "in_each_sample": [0.92, 0.93], "whole_line's_resistance_against_that_with_diffuse_walls_percent": -3}, "PBEsol": {"drift_lost": 0.92, "in_each_sample": [0.92, 0.92], "whole_line's_resistance_against_that_with_diffuse_walls_percent": -3}, "LAK": {"drift_lost": 0.92, "in_each_sample": [0.91, 0.92], "whole_line's_resistance_against_that_with_diffuse_walls_percent": -3}}, {"face": "CuAl2(110), ending in Al that lies 1.35 Å above the next layer, of Al (cut 1), under a thin quenched layer of TaN", "trench_has": "a 1 nm liner", "r²SCAN": {"drift_lost": 0.82, "in_each_sample": [0.81, 0.84], "whole_line's_resistance_against_that_with_diffuse_walls_percent": -6}, "PBEsol": {"drift_lost": 0.82, "in_each_sample": [0.81, 0.83], "whole_line's_resistance_against_that_with_diffuse_walls_percent": -6}, "LAK": {"drift_lost": 0.82, "in_each_sample": [0.8, 0.84], "whole_line's_resistance_against_that_with_diffuse_walls_percent": -6}}]}, "against_copper": {"about": "Copper's line is calculated likewise, in the same trench and functional, from 24 boundaries. Where a ratio stays near 1, a small error moves the widths a long way. Copper's calculated boundaries resist several times less than measured polycrystals imply, and some other metals' came nearer, so a comparison may well favour copper. An equal error in two conductors wouldn't cancel.", "with no liner, against copper with a 2 nm liner, in trenches of 9 to 50 nm": {"resistance_over_copper's_in_r²SCAN_by_width": [null, null, 0.94, 1.17, 1.42, 1.73, 2.09, 2.46], "trench_widths_at_which_it_resists_less_nm": {"r²SCAN": "9 to 10.5", "PBEsol": "9 to 11", "LAK": "9 to 10.6"}, "those_in_r²SCAN_if_boundaries_resisted_three_times_as_much": {"in both": "9", "in copper alone": "9 to 15.5"}}, "with a 0.5 nm liner, against copper with a 2 nm liner, in trenches of 9 to 50 nm": {"resistance_over_copper's_in_r²SCAN_by_width": [null, null, 1.15, 1.37, 1.62, 1.89, 2.21, 2.54], "trench_widths_at_which_it_resists_less_nm": {"r²SCAN": "none", "PBEsol": "9 to 9.2", "LAK": "none"}, "those_in_r²SCAN_if_boundaries_resisted_three_times_as_much": {"in both": "none", "in copper alone": "9 to 13.3"}}, "with a 1 nm liner, against copper with a 2 nm liner, in trenches of 9 to 50 nm": {"resistance_over_copper's_in_r²SCAN_by_width": [null, null, 1.44, 1.64, 1.85, 2.08, 2.35, 2.63], "trench_widths_at_which_it_resists_less_nm": {"r²SCAN": "none", "PBEsol": "none", "LAK": "none"}, "those_in_r²SCAN_if_boundaries_resisted_three_times_as_much": {"in both": "none", "in copper alone": "9 to 10.7"}}, "with no liner, against copper with a 1 nm liner, in trenches of 7 to 50 nm": {"resistance_over_copper's_in_r²SCAN_by_width": [null, 1.4, 1.61, 1.76, 1.93, 2.13, 2.38, 2.64], "trench_widths_at_which_it_resists_less_nm": {"r²SCAN": "none", "PBEsol": "none", "LAK": "none"}, "those_in_r²SCAN_if_boundaries_resisted_three_times_as_much": {"in both": "none", "in copper alone": "7 to 8.9"}}, "with a 1 nm liner, against copper with a 1 nm liner, in trenches of 7 to 50 nm": {"resistance_over_copper's_in_r²SCAN_by_width": [null, 2.44, 2.46, 2.48, 2.51, 2.57, 2.67, 2.82], "trench_widths_at_which_it_resists_less_nm": {"r²SCAN": "none", "PBEsol": "none", "LAK": "none"}, "those_in_r²SCAN_if_boundaries_resisted_three_times_as_much": {"in both": "none", "in copper alone": "none"}}}, "conventional_cell_by_method": {"r²SCAN": {"a_A": 6.0014, "c_A": 4.7997}, "PBEsol": {"a_A": 6.0002, "c_A": 4.817}, "LAK": {"a_A": 6.0397, "c_A": 4.8241}}, "primitive_cell_in_r²SCAN": {"vectors_A": [[-3.0007, 3.0007, 2.3999], [3.0007, -3.0007, 2.3999], [3.0007, 3.0007, -2.3999]], "fractional_sites": [["Cu", 0.25, 0.25, 0.0], ["Cu", 0.75, 0.75, 0.0], ["Al", 0.6592, 0.1592, 0.8185], ["Al", 0.3408, 0.8408, 0.1815], ["Al", 0.1592, 0.3408, 0.5], ["Al", 0.8408, 0.6592, 0.5]]}, "notes_on_the_results": {"doubts": ["At 3 of its 18 boundaries, in one method or more, a crystal's potential in the slab strays from its bulk's by over 0.15 eV somewhere, so the slab may be too short.", "At 1 of its 18 boundaries the cell's grains are distorted to their middles, so a longer cell may give another value."]}, "run_times": ["r²SCAN relaxation of the crystal, with a search for lower electronic states, in the DFT code (6 atoms): 178 s on 16 vCPUs (AMD EPYC).", "PBEsol relaxation of the crystal, with a search for lower electronic states, in the DFT code (6 atoms): 71 s on 32 vCPUs (AMD EPYC).", "LAK relaxation of the crystal, with a search for lower electronic states, in the DFT code (6 atoms): 185 s on 32 vCPUs (AMD EPYC).", "r²SCAN phonons and phonon-limited resistivity, in the DFT code (6 atoms): 1,010 s on 32 vCPUs (AMD EPYC).", "PBEsol phonons and phonon-limited resistivity, in the DFT code (6 atoms): 571 s on 32 vCPUs (AMD EPYC).", "LAK phonons and phonon-limited resistivity, in the DFT code (6 atoms): 1,428 s on 32 vCPUs (AMD EPYC)."]}